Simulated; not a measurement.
{"material": "amorphous Ge₂₂Te₇₈", "nominal_atomic_percent": {"Ge": 22.0, "Te": 78.0}, "how_its_cells_were_made": "A learned potential (a NEP) cooled 6 melts of about 100 atoms (starting temperature 1200 K) at 0.7 K/ps, under 0.3 GPa, and another, PET-MAD, annealed them. VASP, in r²SCAN+rVV10 without spin, then relaxed each glass's atoms and volume at 0 K. The melts were cooled under a load, which was chosen to bring six trial glasses near their measured densities. So fast a quench leaves more disorder than a real glass has, and the composition may really crystallise or unmix.", "cell": "Number 4 of 6. One cell's values scatter about the glass's.", "atoms_in_the_cell": {"Ge": 22, "Te": 78}, "structure": {"method": "A learned potential's quench, last relaxed in r²SCAN+rVV10 by our DFT code.", "cubic_cell_side_angstrom": 15.217, "positions_angstrom": {"Ge": [[7.62, 14.97, 12.47], [9.04, 12.76, 0.46], [1.81, 9.34, 11.91], [10.2, 7.92, 5.82], [11.6, 8.62, 0.85], [11.22, 7.13, 9.49], [8.69, 5.6, 1.28], [14.33, 0.88, 6.53], [4.69, 11.41, 10.84], [13.46, 11.97, 14.69], [14.62, 2.75, 3.31], [11.51, 6.9, 12.85], [3.46, 12.59, 5.28], [7.46, 4.53, 5.19], [6.46, 6.8, 5.09], [0.48, 6.62, 3.71], [14.41, 0.74, 0.41], [5.18, 15.1, 3.97], [13.47, 12.61, 8.14], [10.31, 14.21, 9.8], [1.05, 8.74, 0.66], [6.85, 5.57, 8.82]], "Te": [[4.26, 10.37, 6.34], [1.28, 6.98, 8.11], [9.0, 12.71, 11.62], [13.88, 9.18, 14.75], [10.53, 13.94, 13.71], [14.53, 3.58, 12.44], [8.84, 3.62, 3.22], [1.05, 1.37, 4.8], [2.86, 9.78, 14.28], [5.24, 7.04, 7.38], [13.05, 13.91, 5.91], [9.25, 8.43, 8.33], [0.41, 3.01, 0.92], [4.37, 14.72, 6.44], [0.9, 12.28, 5.46], [3.09, 4.14, 9.83], [12.64, 1.57, 12.65], [8.39, 0.61, 7.1], [3.54, 0.65, 15.14], [6.92, 3.33, 13.54], [12.74, 8.49, 11.16], [14.11, 4.82, 9.81], [12.93, 14.22, 10.14], [1.26, 10.17, 2.84], [5.67, 4.72, 0.42], [12.02, 3.04, 9.22], [14.27, 8.82, 3.7], [12.49, 1.22, 3.32], [3.99, 13.12, 2.75], [8.87, 4.56, 7.41], [5.18, 7.16, 14.42], [9.05, 1.27, 9.84], [3.75, 1.89, 12.71], [15.15, 14.17, 2.17], [0.48, 0.95, 8.72], [11.94, 1.56, 0.5], [11.54, 10.86, 8.35], [5.27, 3.14, 5.82], [6.21, 0.5, 0.81], [6.48, 12.53, 9.28], [1.51, 6.21, 1.25], [7.91, 8.9, 4.61], [5.1, 15.16, 11.05], [4.88, 9.31, 2.44], [10.58, 10.4, 2.45], [6.59, 6.41, 11.33], [6.9, 10.83, 6.83], [11.3, 10.43, 5.45], [12.25, 2.56, 6.54], [12.74, 6.39, 7.46], [0.89, 12.72, 15.15], [12.88, 5.34, 14.54], [7.71, 14.33, 4.33], [10.3, 5.32, 11.18], [7.07, 8.73, 0.82], [4.53, 2.35, 3.28], [12.72, 12.4, 2.11], [14.4, 8.73, 7.82], [5.68, 3.26, 9.39], [2.75, 5.51, 13.3], [11.52, 6.2, 1.79], [3.53, 9.25, 9.97], [4.59, 6.67, 3.2], [9.2, 14.99, 2.08], [13.9, 4.93, 4.52], [0.74, 11.65, 8.3], [9.65, 13.26, 7.47], [2.92, 13.24, 11.51], [6.12, 10.49, 12.92], [0.31, 11.4, 11.45], [9.95, 8.66, 14.06], [9.46, 3.93, 14.45], [14.74, 14.78, 13.35], [0.66, 6.99, 12.16], [2.42, 6.74, 5.52], [7.58, 9.01, 11.06], [6.53, 13.4, 14.49], [2.0, 2.99, 7.51]]}}, "density": {"method": "The volume that VASP's r²SCAN+rVV10 gave after the learned potential's quench.", "known_error": "It was about 4% under the measured density in 32 chalcogenide glasses and films.", "g_per_cm3": 5.44}, "thermal_conductivity": {"method": "Calculated by the harmonic theory of Allen and Feldman, in r²SCAN+rVV10 without spin, by our plane-wave PAW DFT code. That relaxed the cell's atoms again at its volume, to 0.003 eV/Å, and found its force constants by perturbation theory, at 300 eV and Γ. They were interpolated to 4×4×4 wavevectors. The long-ranged forces of the Born charges are left out in this cell, where the filled and empty levels at that k-point, which may be a defect's, lie within 0.5 eV, and the levels there are smeared by 0.05 eV. A mode's diffusivity sums its couplings to the others by the heat flux, and we gave that sum's delta function a Gaussian's standard deviation of 0.27 meV, which is four spacings of the lower half of the modes. The modes have Bose–Einstein statistics, and the structure is frozen at every temperature. Anharmonicity, the long free paths of sound waves, any electrons' heat and a film's interfaces are left out.", "known_error": "It usually reads low, and it failed its check on changes. For about 35 chalcogenide glasses and films at room temperature, it gave a median of about 0.75 of the measured value, and 0.6 to 1.15 for eight in ten. Most bulk selenides read about 0.7, as did Ge₂Sb₂Te₅, the best-measured film, while one laboratory's films and two Te-rich glasses mostly read high. It followed the changes among bulk Ge–Ga–Se glasses, but among like tellurides it did worse than assuming none. Other temperatures are unchecked, and many such glasses soften or crystallise below 600 K.", "at_300_k_w_per_m_k": 0.13, "along_x_y_and_z_at_300_k_w_per_m_k": [0.119, 0.127, 0.144], "by_temperature_w_per_m_k": {"100 K": 0.124, "150 K": 0.127, "200 K": 0.129, "250 K": 0.13, "300 K": 0.13, "400 K": 0.13, "500 K": 0.131, "600 K": 0.131}}, "run_times": ["r²SCAN+rVV10 relaxation, perturbation theory and Allen–Feldman sums in our DFT code (100 atoms): 3,113 s on 16 vCPUs (AMD EPYC)."]}